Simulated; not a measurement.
{"material": "amorphous SiO₂/largely crystalline HfO₂ with an oxide layer of 75% Lu and 25% P", "family": "dipole layers between amorphous silica and largely crystalline hafnia", "design": {"dopant": "Lu", "codopant": "P", "share": 25}, "added_cations_1e14_per_cm2": {"Lu": 5.44, "P": 1.81}, "method": "Learned potentials made this structure. NEP89 quenched the two films, and PET-MAD relaxed them, and then, with every mass set to 25 u, melted the middle of the stack at 5000 K, held it at 3200 K for 4.5 ps, cooled it to 1400 K in 9 ps and then to 100 K, and relaxed it. r²SCAN at 500 eV (PAW, Γ point, dipole correction) then relaxed it for up to 12 steps, towards 0.12 eV/Å. Atoms tagged 0 stayed where the potentials put them, and those tagged 2 moved as one body. The undoped stacks' and crystalline oxides' values were calculated beforehand in the DFT code, with the same PAW files. A threshold shift is the vacuum step of a blank, which is the same stack with a layer of HfO₂, less this stack's. In trials with P alone, no chain of bonds joined the silica to the hafnia in 3 of 16 cells. The shift of such a cell is that of two separate faces with the oxide between them, and not of a bonded gate stack.", "check_against_measurements": "This method missed its check: for six elements, differences between mean shifts were 0.32 V off, where 0.25 was allowed and predicting no change gives 0.44. That supports a large change's direction, and not its size. The other quantities are unchecked. No measured shift was compared for Lu. No measured shift was compared for P.", "limits": "There is no silicon channel, gate metal or fixed charge, and the layer was put at the interface by hand. The potentials have no explicit long-range electrostatics. PET-MAD's energies favour large dipoles more than r²SCAN's do, so it probably exaggerates differences between layers. The slab's free faces can set its gap. The melt's height is fixed by an assumed volume for each oxide, which the added thickness mostly repeats.", "note": "This is one small glass. Its step scatters from glass to glass by 0.6 to 1.2 V, depending on the layer, so only the mean of many is a prediction. A state's shares are as the DFT code divides it among the atoms, and another division would give other shares.", "zero_of_the_shifts": "The blank only adds HfO₂ to HfO₂, which should shift nothing, yet its vacuum step lies 0.26 ± 0.05 V from that of the stack with no layer, for an unknown cause. So the zero of these shifts is unsure by about that much, and those from the blank were mostly more negative than the measured ones.", "threshold_shift_of_all_cells_V": {"mean": -0.301, "standard_error": 0.088, "cells": 125, "mean_from_the_stack_with_no_layer": -0.046}, "r2SCAN": {"vacuum_step_hafnia_less_silica_eV": -2.649, "slab_gap_eV": 3.127, "highest_filled_state_shares": {"O": 0.87, "Si": 0.03, "Hf": 0.0, "Lu": 0.09, "P": 0.0}, "lowest_empty_state_shares": {"O": 0.39, "Si": 0.0, "Hf": 0.6, "Lu": 0.0, "P": 0.0}, "threshold_shift_V": 1.023, "largest_force_left_eV_per_angstrom": 0.317, "dopants": {"Lu": {"effective_coordination_number": 5.27, "oxygen_bond_angstrom": 2.228, "share_of_its_oxygens_on_Si": 0.54, "share_of_its_oxygens_on_Hf": 0.46}, "P": {"effective_coordination_number": 3.97, "oxygen_bond_angstrom": 1.548, "share_of_its_oxygens_on_Si": 0.0, "share_of_its_oxygens_on_Hf": 0.62}}, "Si_O_Si_bridges": 40, "oxygens_on_one_Si": 16, "O_O_bonds": 0}, "structure_from_the_learned_potentials": {"cell_angstrom": [10.5, 10.5, 29.0], "elements": "O O O Si O Si Si Si O O O O O O Si O Si Si O O O O O O Si O Si O O Si Si Si O Si O O O Si Si O O O O O O O O Si O O O Si O Si O O O O O O Si O Si O Si O Si O Si O Si O O O O O O O Hf O O O O O O Hf Hf Hf O Hf O Hf O O Hf O O O O O O O O O O Hf O O Hf O O O O Hf O Hf Hf O O O O Hf O Hf O O Hf O O O Hf Hf O O Hf Hf Hf Hf O Hf Hf O O Hf O O Lu Lu P P O Lu O Lu O Lu O O O O O O O Lu O O", "tags": "1010001111111110011110001100010101011111001110111010111000000010011100001121121121221222111112221212112112221122111122222121122111112122222122211111111111111111111111", "positions_angstrom": [[4.669, 10.409, 12.632], [4.009, 0.845, 5.636], [1.29, 1.998, 12.327], [4.506, 9.771, 5.751], [3.148, 3.468, 6.104], [2.521, 4.906, 6.7], [3.69, 4.992, 9.608], [9.252, 2.955, 9.178], [8.146, 10.197, 12.105], [1.928, 8.376, 15.784], [9.683, 5.643, 11.456], [9.926, 8.211, 12.276], [3.017, 6.135, 10.526], [7.152, 7.901, 16.315], [4.866, 1.506, 12.316], [4.399, 2.02, 7.996], [7.486, 9.611, 5.943], [3.716, 2.019, 9.58], [3.701, 2.188, 13.236], [2.406, 1.105, 10.03], [7.915, 10.21, 15.424], [7.993, 0.663, 5.801], [10.472, 0.589, 6.186], [8.596, 8.468, 5.528], [9.417, 9.551, 11.452], [7.672, 5.971, 9.944], [9.773, 7.464, 6.084], [3.448, 8.718, 5.04], [9.188, 4.302, 8.214], [2.186, 1.765, 13.649], [3.411, 1.947, 6.699], [8.327, 7.741, 17.388], [0.634, 7.739, 5.195], [0.99, 1.392, 10.823], [2.069, 1.305, 7.357], [2.127, 0.215, 14.294], [1.413, 6.494, 12.444], [6.752, 9.13, 15.283], [3.016, 6.349, 12.153], [8.365, 3.472, 10.454], [2.666, 6.396, 5.992], [0.243, 10.16, 8.582], [8.977, 8.974, 9.949], [3.176, 3.507, 9.947], [0.197, 0.033, 11.216], [9.349, 5.873, 6.012], [5.84, 9.796, 9.667], [0.148, 6.957, 11.516], [0.596, 7.599, 10.046], [8.902, 1.745, 8.08], [4.832, 1.701, 10.702], [9.834, 4.478, 6.725], [5.282, 5.118, 9.839], [8.215, 4.974, 11.125], [0.121, 2.424, 9.908], [1.863, 9.152, 6.88], [10.144, 7.732, 7.661], [6.03, 9.548, 5.17], [9.42, 3.087, 5.92], [0.948, 4.583, 6.874], [9.185, 1.55, 6.48], [3.348, 5.159, 8.057], [6.149, 6.487, 9.906], [7.209, 9.273, 7.506], [2.166, 7.961, 5.766], [7.232, 4.941, 12.454], [10.265, 8.609, 9.024], [5.994, 7.315, 11.31], [1.078, 0.036, 7.242], [4.611, 9.432, 7.349], [5.838, 8.989, 8.304], [5.655, 7.423, 8.692], [7.121, 1.176, 18.185], [2.88, 5.484, 16.621], [1.678, 4.365, 23.907], [10.338, 0.32, 17.025], [7.746, 4.344, 19.673], [4.117, 0.856, 23.957], [1.613, 10.302, 16.389], [0.306, 4.496, 20.302], [1.713, 2.618, 21.951], [8.105, 6.369, 18.294], [1.677, 0.865, 23.904], [6.93, 7.859, 23.908], [2.951, 1.274, 19.915], [5.555, 4.359, 22.434], [0.307, 4.361, 22.432], [8.223, 6.108, 23.532], [1.504, 2.903, 17.812], [4.213, 2.823, 19.856], [4.564, 2.715, 17.921], [0.941, 6.676, 16.296], [4.768, 4.289, 15.699], [4.12, 4.358, 23.958], [5.554, 0.857, 22.435], [9.368, 0.86, 23.96], [6.265, 8.496, 13.862], [1.715, 9.609, 21.95], [6.437, 2.024, 15.828], [9.371, 4.36, 23.958], [6.274, 2.018, 12.82], [1.839, 2.729, 14.919], [9.686, 2.612, 22.142], [0.692, 5.923, 18.134], [0.403, 7.768, 20.257], [8.221, 9.607, 23.533], [9.691, 9.613, 22.144], [4.438, 2.607, 22.144], [6.728, 9.753, 19.741], [4.708, 6.803, 15.387], [6.965, 6.11, 21.949], [9.689, 6.11, 22.139], [4.881, 9.922, 18.722], [6.356, 5.935, 19.454], [2.753, 4.155, 19.846], [7.764, 2.165, 19.945], [8.22, 2.61, 23.535], [4.44, 9.606, 22.142], [6.966, 9.604, 21.951], [6.93, 4.362, 23.905], [1.679, 7.858, 23.901], [5.35, 0.959, 17.064], [1.716, 6.106, 21.946], [2.92, 3.104, 16.529], [1.812, 9.64, 18.353], [4.44, 6.107, 22.142], [0.304, 0.863, 22.434], [3.168, 7.639, 19.835], [5.81, 1.15, 20.37], [6.087, 7.817, 20.189], [3.157, 9.657, 19.762], [1.15, 2.573, 19.744], [9.371, 7.858, 23.954], [5.406, 4.402, 20.35], [0.307, 7.859, 22.43], [5.558, 7.857, 22.435], [2.971, 6.107, 23.53], [2.97, 2.609, 23.533], [4.12, 7.857, 23.958], [9.467, 4.702, 18.753], [2.971, 9.606, 23.532], [6.963, 2.608, 21.952], [6.927, 0.858, 23.905], [1.79, 6.251, 19.887], [3.706, 7.72, 12.738], [7.778, 5.24, 15.185], [6.299, 9.434, 11.615], [3.849, 9.175, 14.177], [4.45, 5.667, 16.345], [9.046, 4.458, 15.441], [0.47, 0.8, 20.36], [6.642, 3.417, 14.21], [8.423, 0.346, 20.224], [8.548, 1.433, 16.369], [9.827, 7.747, 16.784], [10.196, 9.692, 19.253], [3.987, 5.258, 12.833], [3.267, 1.034, 16.582], [5.311, 9.808, 15.807], [8.887, 3.096, 14.697], [9.124, 3.931, 16.916], [9.567, 2.654, 19.094], [10.342, 5.296, 15.237], [5.711, 6.435, 13.229], [5.178, 5.832, 17.732], [8.197, 8.936, 18.512]]}, "structure_after_r2SCAN": {"cell_angstrom": [10.5, 10.5, 29.0], "elements": "O O O Si O Si Si Si O O O O O O Si O Si Si O O O O O O Si O Si O O Si Si Si O Si O O O Si Si O O O O O O O O Si O O O Si O Si O O O O O O Si O Si O Si O Si O Si O Si O O O O O O O Hf O O O O O O Hf Hf Hf O Hf O Hf O O Hf O O O O O O O O O O Hf O O Hf O O O O Hf O Hf Hf O O O O Hf O Hf O O Hf O O O Hf Hf O O Hf Hf Hf Hf O Hf Hf O O Hf O O Lu Lu P P O Lu O Lu O Lu O O O O O O O Lu O O", "tags": "1010001111111110011110001100010101011111001110111010111000000010011100001121121121221222111112221212112112221122111122222121122111112122222122211111111111111111111111", "positions_angstrom": [[4.479, 10.516, 12.46], [4.009, 0.845, 5.636], [1.349, 2.294, 12.09], [4.506, 9.771, 5.751], [3.148, 3.468, 6.104], [2.521, 4.906, 6.7], [3.738, 5.005, 9.593], [9.267, 2.959, 9.146], [8.276, 10.192, 12.174], [1.633, 8.875, 15.479], [9.701, 5.718, 11.453], [10.149, 8.274, 12.311], [3.038, 6.105, 10.535], [6.823, 8.447, 16.166], [4.836, 1.558, 12.191], [4.399, 2.02, 7.996], [7.486, 9.611, 5.943], [3.744, 2.044, 9.532], [3.791, 2.473, 13.087], [2.468, 1.104, 9.987], [7.6, 10.744, 15.251], [7.993, 0.663, 5.801], [10.472, 0.589, 6.186], [8.596, 8.468, 5.528], [9.546, 9.584, 11.482], [7.73, 6.002, 9.834], [9.773, 7.464, 6.084], [3.448, 8.718, 5.04], [9.188, 4.302, 8.214], [2.205, 2.159, 13.43], [3.411, 1.947, 6.699], [8.07, 8.366, 17.149], [0.634, 7.739, 5.195], [1.042, 1.467, 10.711], [2.069, 1.305, 7.357], [2.051, 0.645, 14.089], [1.501, 6.428, 12.468], [6.467, 9.648, 15.099], [3.124, 6.374, 12.135], [8.44, 3.495, 10.455], [2.666, 6.396, 5.992], [0.243, 10.16, 8.582], [9.06, 8.97, 10.014], [3.22, 3.524, 9.947], [0.274, 0.136, 11.229], [9.349, 5.873, 6.012], [5.842, 9.869, 9.613], [0.252, 6.963, 11.517], [0.671, 7.596, 10.037], [8.902, 1.745, 8.08], [4.916, 1.774, 10.599], [9.834, 4.478, 6.725], [5.317, 5.181, 9.879], [8.261, 5.028, 11.037], [0.19, 2.452, 9.754], [1.863, 9.152, 6.88], [10.144, 7.732, 7.661], [6.03, 9.548, 5.17], [9.42, 3.087, 5.92], [0.948, 4.583, 6.874], [9.185, 1.55, 6.48], [3.348, 5.159, 8.057], [6.214, 6.542, 9.911], [7.209, 9.273, 7.506], [2.166, 7.961, 5.766], [7.174, 5.055, 12.257], [10.304, 8.599, 9.024], [6.161, 7.483, 11.261], [1.078, 0.036, 7.242], [4.611, 9.432, 7.349], [5.838, 8.989, 8.304], [5.655, 7.423, 8.692], [6.822, 1.742, 17.854], [2.512, 6.167, 16.415], [1.413, 5.016, 23.548], [10.082, 0.936, 16.686], [7.483, 4.976, 19.382], [3.852, 1.506, 23.598], [1.346, 10.837, 16.084], [0.017, 5.132, 19.953], [1.448, 3.269, 21.592], [7.861, 7.008, 18.057], [1.412, 1.515, 23.545], [6.665, 8.51, 23.549], [2.658, 1.906, 19.572], [5.29, 5.01, 22.075], [0.042, 5.012, 22.073], [7.958, 6.759, 23.173], [1.155, 3.61, 17.451], [3.924, 3.453, 19.532], [4.291, 3.269, 17.631], [0.562, 7.226, 15.922], [4.369, 4.901, 15.593], [3.855, 5.008, 23.599], [5.289, 1.508, 22.076], [9.103, 1.511, 23.601], [6.151, 8.883, 13.716], [1.45, 10.26, 21.591], [6.052, 2.584, 15.507], [9.106, 5.01, 23.598], [6.278, 1.973, 12.724], [1.796, 3.244, 14.564], [9.421, 3.263, 21.783], [0.328, 6.554, 17.786], [0.14, 8.422, 19.91], [7.956, 10.258, 23.174], [9.426, 10.264, 21.785], [4.173, 3.258, 21.785], [6.464, 10.407, 19.405], [4.383, 7.408, 15.191], [6.7, 6.761, 21.589], [9.424, 6.761, 21.779], [4.598, 10.532, 18.436], [6.1, 6.582, 19.177], [2.467, 4.795, 19.476], [7.467, 2.809, 19.571], [7.955, 3.26, 23.176], [4.175, 10.257, 21.783], [6.701, 10.255, 21.592], [6.664, 5.012, 23.545], [1.414, 8.509, 23.542], [5.025, 1.496, 16.751], [1.451, 6.757, 21.586], [2.676, 3.692, 16.262], [1.542, 10.221, 18.038], [4.175, 6.758, 21.782], [0.039, 1.514, 22.075], [2.899, 8.248, 19.531], [5.518, 1.809, 20.027], [5.82, 8.473, 19.873], [2.87, 10.288, 19.456], [0.86, 3.226, 19.368], [9.106, 8.508, 23.595], [5.133, 5.028, 20.014], [0.042, 8.51, 22.07], [5.293, 8.508, 22.076], [2.706, 6.758, 23.171], [2.705, 3.26, 23.174], [3.855, 8.508, 23.599], [9.165, 5.305, 18.384], [2.706, 10.257, 23.173], [6.698, 3.259, 21.592], [6.662, 1.509, 23.545], [1.493, 6.89, 19.51], [3.705, 7.822, 12.584], [7.226, 5.78, 14.807], [6.36, 9.658, 11.549], [3.577, 9.326, 14.009], [4.082, 6.302, 16.172], [8.525, 5.028, 15.096], [0.192, 1.454, 20.009], [6.023, 3.751, 13.684], [8.146, 1.022, 19.913], [8.213, 2.043, 16.016], [9.529, 8.393, 16.467], [9.933, 10.356, 18.892], [4.238, 5.38, 12.83], [2.949, 1.613, 16.375], [4.996, 10.302, 15.525], [8.471, 3.67, 14.384], [8.537, 4.572, 16.597], [9.271, 3.273, 18.71], [9.8, 5.911, 14.934], [5.862, 6.79, 13.228], [4.828, 6.49, 17.535], [7.958, 9.575, 18.245]]}, "run_times": ["melt and quench of 2 cells with the learned potential PET-MAD, 64 runs (166 atoms): 4,031 to 7,036 s each on 4 vCPUs (AMD EPYC).", "r²SCAN relaxation, 126 runs (166 atoms): 109 to 1,159 s each on 16 vCPUs (AMD EPYC, Intel Xeon).", "HSE06 single point, 4 runs (166 atoms): 487 to 1,197 s each on 16 vCPUs (AMD EPYC, Intel Xeon)."]}